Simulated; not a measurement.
{"formula": "Sr4Hf3O10", "space_group": "I4/mmm", "property": "core-level shift in X-ray photoemission", "of": {"line": "Hf 4f", "reference": "hafnium, in space group 194"}, "method": {"name": "r²SCAN without spin–orbit coupling, with a core electron taken out of one atom in a supercell of 153 atoms, and the valence electrons relaxed (ΔSCF). Our own script subtracts the reference crystal's result", "program": "VASP 6.6.1, with our DFT code and pydefect 0.10.1 for a charged supercell's images", "known_error": "In our tests on 16 lines of oxides with a gap, 11 shifts were 0.4 to 1.5 eV above the measured ones, by 1.1 on average, and the others, which were Ti's and those of the narrow-gap Bi₂O₂Se, were up to 0.8 below them."}, "notes": ["The hole leaves the supercell charged. The screening part includes a correction of +0.40 eV for its periodic images, with the electrons' permittivity of 3.9 to 4.0 that our DFT code gives in r²SCAN.", "Counted from the valence band's top, as the known error's measurements of such crystals are too, a shift tells as much of that top as of the atom's charge. Counted from the Fermi level, as most spectra are, the line would lie higher by up to that top's real distance from the conduction band. The top is r²SCAN's, whose error differs between kinds of state, so a small shift between two crystals with unlike tops may be the functional's.", "The sites of Hf are numbered as the structure lists them, and a value without a site is the mean over its atoms.", "A positive shift is a higher binding energy than the reference's. The initial-state part is from the level's depth in the ground state, and the screening part is positive where the hole is screened less well than in the reference. Satellites, vibrations and surfaces are left out.", "The level's depth is from the crystal's own cell, and the screening part from two runs of the supercell with the same settings, with the hole and without. There the hole's atom is a species of its own, and the others may have softer PAW files.", "The reference was calculated at its measured structure.", "The remaining notes are on the crystal's structure and ground state.", "The gap in r²SCAN is typically 20 to 30% too narrow, by our tests."], "caution": "The crystal's structure or ground state is in some doubt; see the notes after the results.", "values": {"binding_energy_from_the_valence_band_top_eV": 13.5, "binding_energy_shift_eV": -0.7, "initial_state_part_eV": -2.77, "screening_part_eV": 2.07, "binding_energy_from_the_valence_band_top_by_site_eV": {"Hf1": 13.48, "Hf2": 13.51}, "binding_energy_shift_by_site_eV": {"Hf1": -0.72, "Hf2": -0.69}, "initial_state_part_by_site_eV": {"Hf1": -2.79, "Hf2": -2.76}, "screening_part_by_site_eV": {"Hf1": 2.08, "Hf2": 2.07}, "counted_from": "the valence band's top", "reference_counted_from": "the Fermi level"}, "structure": {"cell": {"a": 4.112, "c": 29.121}, "sites": [["Sr", "4e", 0, 0, 0.2957], ["Sr", "4e", 0, 0, 0.4303], ["Hf", "2a", 0, 0, 0], ["Hf", "4e", 0, 0, 0.1424], ["O", "4c", 0, 0.5, 0], ["O", "4e", 0, 0, 0.0708], ["O", "4e", 0, 0, 0.2132], ["O", "8g", 0, 0.5, 0.1409]], "relaxed_in": "r²SCAN", "starting_structure": "a calculated one from the Materials Cloud three-dimensional crystals database, as copied in the data set Massive Atomic Diversity"}, "ground_state": {"method": "r²SCAN", "program": "our DFT code", "energy_above_hull_meV_per_atom": 30, "magnetic_order": "none"}, "notes_on_the_results": {"notes": ["The remaining notes are on the crystal's structure and ground state.", "Another structure of this formula, one from the Materials Project in space group Cmce, lies 20 meV per atom below the crystal."]}, "run_times": {"this_property": ["Our DFT code, r²SCAN DFPT permittivity and Born charges with their ground state (17 atoms, 49 k-points, 49-point k-mesh for the density and further k-points of its own for the field's response): 17 s on 16 vCPUs (AMD EPYC).", "pydefect, image-charge correction: 1 s on 4 vCPUs (Intel Xeon).", "Its runs, timed or not, include those on its reference."]}}